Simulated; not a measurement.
{"formula": "AgMnSbCl6", "space_group": "P-31c", "property": "Mössbauer parameters", "of": {"nucleus": "121Sb"}, "method": {"name": "r²SCAN+rVV10", "program": "dft", "known_error": "In our tests its isomer shifts missed 16 measured ones by 0.5 mm/s on average, and its quadrupole couplings missed 83 measured ones of various elements, three of them Sb's, by 10% in the median."}, "notes": ["The parameters are for atoms at rest. Velocities are for the γ ray of 37.13 keV. They are calculated without the U, on the structure and in the magnetic order that r²SCAN+U+rVV10 gave. The coupling is eQVzz, for the ground level's tabulated quadrupole moment Q of −543 mb (Stone, IAEA, INDC(NDS)-0833, 2021).", "The hyperfine field rests on the calculated magnetic order, leaves out its orbital and dipolar parts, and isn't given as a value. At Sb in Pd₂MnSb it was 15% too large (Phys. Rev. C 13, OSTI 7362589).", "The isomer shift is against InSb, from the density at the nucleus by a straight line that is fitted to the measured shifts of 16 sites. In our tests that line put InSb itself at +0.47 mm/s, and not at zero. How well it ranks similar crystals hasn't been tested.", "Spin–orbit coupling is left out, which can move the gradients at and beside Sb. In our tests it moved some heavy elements' by next to nothing, and Bi's in Bi₂Se₃ by over half.", "The gradients are those of the magnetic state, whose order, uneven filling of the orbitals or slight distortion can give a site a gradient or an asymmetry that the structure's symmetry forbids.", "The remaining notes are on the crystal's structure and ground state.", "In our tests on five chlorides and bromides, the gap in r²SCAN with a U was up to 1.5 eV too narrow.", "r²SCAN+U+rVV10 can choose the wrong magnetic order, or give one to a crystal that really has none."], "values": {"sites": {"Sb": {"isomer_shift_mm_per_s": -10.74, "quadrupole_coupling_mm_per_s": -0.72, "Vzz_1e21_V_per_m2": 1.64, "asymmetry": 0, "Vzz_axis": "along c", "contact_hyperfine_field_T": null}}}, "structure": {"cell": {"a": 6.591, "c": 11.849}, "sites": [["Ag", "2b", 0, 0, 0], ["Mn", "2c", "1/3", "2/3", 0.25], ["Sb", "2d", "2/3", "1/3", 0.25], ["Cl", "12i", 0.0145, 0.3543, 0.1269]], "relaxed_in": "r²SCAN+U+rVV10 (U = 1.7 eV on Mn)", "starting_structure": "a calculated one from the Alexandria database"}, "ground_state": {"method": "r²SCAN+U+rVV10", "program": "dft", "energy_above_hull_meV_per_atom": 36, "magnetic_order": "antiferromagnetic"}, "notes_on_the_results": {"notes": ["At Sb the calculation gives a contact hyperfine field of size 3.7 T.", "By Löwdin's projections, Sb's valence shell holds 1.97 s and 1.92 p electrons, of which the p orbital along the axis of Vzz holds 0.63 electrons, and the two across it 0.65 each on average. These counts move charge from anions to cations, so they compare only between sites with like neighbours, and to about 0.03 electron. In our tests an imbalance of under 0.2 electron followed the gradient poorly. In a few test crystals an s electron was worth about −19 mm/s of shift, and a p electron +1."]}, "run_times": {"this_property": ["r²SCAN+rVV10 single point (18 atoms, 32 k-points, spin-polarised): 36 s on 4 vCPUs (Intel Xeon).", "r²SCAN+rVV10 single point (18 atoms, 144 k-points, spin-polarised): 22 s on 16 vCPUs (Intel Xeon).", "r²SCAN+rVV10 single point with electric field gradients (18 atoms, 144 k-points, spin-polarised): 49 s on 16 vCPUs (Intel Xeon).", "r²SCAN+rVV10 single point (18 atoms, 144 k-points, spin-polarised): 70 s on 16 vCPUs (Intel Xeon).", "Together these used 40 vCPU-minutes."]}}